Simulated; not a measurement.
{"formula": "PuAl3", "space_group": "P6_3/mmc", "property": "magnetic ground state among collinear orders", "method": {"name": "r²SCAN", "program": "dft", "known_error": "On compounds of Ce, Yb and the actinides in our tests, it told rightly whether a magnet has a net moment or is an antiferromagnet in 29 of 41, and gave moments to 30 of 43 that have no magnetic order."}, "notes": ["The moments are spins alone, and a site's is that within a sphere whose radius is about 0.4 of its atom's shortest bond.", "A label such as Pu1 counts that element's sites, in the structure's order.", "The values with spin–orbit coupling rest on a further run, with no atom moved and the spins started along c. All the others leave it out. A small change in an actinide's spin doesn't show that the coupling matters little.", "A partly filled 5f shell has several states in r²SCAN, and a calculation can end in one that is up to 0.1 eV per atom above the lowest, with another gap and another ranking of the magnetic orders. In our tests, r²SCAN's volumes for metals with moments on plutonium ran from 6% too small to 10% too large.", "The moments on plutonium are the spins alone, without the orbital moment, which opposes the spin and is usually as large or larger. The real moments on plutonium, and their order, may be quite different, and in many such metals they vanish. With five 5f electrons plutonium's real moment is about 1 μB at most, and with six it is zero, so a larger spin here doesn't mean a larger real moment.", "The fillings of the 5f orbitals in these states weren't compared, so some of the difference between them may not be a coupling of the spins.", "DFT can miss strong correlation in the 5f bands of plutonium, so the real states at the Fermi level may be quite different.", "r²SCAN can give a metal moments that are too large, or that the real one lacks, and can choose the wrong order."], "caution": "Some of these results are doubtful; see the notes after them.", "structure": {"cell": {"a": 6.074, "c": 14.456}, "sites": [["Pu", "2b", 0, 0, 0.25], ["Pu", "4f", "1/3", "2/3", 0.0881], ["Al", "6h", 0.5137, 0.0274, 0.25], ["Al", "12k", 0.1685, 0.337, 0.5829]], "relaxed_in": "r²SCAN", "starting_structure": "a calculated one from the Materials Project"}, "values": {"magnetic_order": "antiferromagnetic", "kind_of_order_is_decided_in_this_method": true, "net_moment_μB_per_formula_unit": 0.0, "site_moments_μB": {"Pu1": [4.88, -4.88], "Pu2": [4.94, -4.94]}, "with_spin_orbit": {"sizes_of_spin_moments_μB": {"Pu": 4.67}}, "without_it_on_the_same_k_points": {"sizes_of_spin_moments_μB": {"Pu": 4.92}}, "list_of_orders": [{"order": "the ground state's order (spins opposed in 2/3 of the Pu1–Pu2 pairs at 4.22 Å and 2/3 of the Pu2–Pu2 pairs at 4.36 Å)", "energy_meV_per_magnetic_atom": -142}, {"order": "spins opposed in all of the Pu1–Pu2 pairs at 4.22 Å and all of the Pu2–Pu2 pairs at 4.36 Å", "energy_meV_per_magnetic_atom": -119}, {"order": "spins opposed in 3/4 of the Pu1–Pu2 pairs at 4.22 Å and half of the Pu2–Pu2 pairs at 4.36 Å", "energy_meV_per_magnetic_atom": -98}, {"order": "parallel spins", "energy_meV_per_magnetic_atom": 0}]}, "ground_state": {"method": "r²SCAN", "program": "dft", "energy_above_hull_meV_per_atom": 7}, "notes_on_the_results": {"notes": ["By their coarse meshes of k-points, the list's energies can be several meV off.", "The crystal lies 7 meV per atom above another structure of this formula, one from the Materials Project in space group R-3m.", "Spins are opposed in 2/3 of the Pu1–Pu2 pairs at 4.22 Å and in 2/3 of the Pu2–Pu2 pairs at 4.33 Å. The spins form alternating (110) layers, 3.0 Å apart.", "This is the lowest state found from 18 collinear starts. The list's distances and energies, per Pu, are from rougher runs with fewer k-points, on the structure relaxed from parallel spins. With the two compared states relaxed and with the full k-points, this state lies 149 meV per Pu below parallel spins. The list leaves out further states, from −97 up.", "In its magnetic order, a distortion strains the crystal by up to 0.6% and shifts atoms by up to 0.07 Å, which is averaged out in the structure that is given."]}}